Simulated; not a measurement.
{"formula": "AgCu3O2", "space_group": "R-3m", "property": "point defect", "of": {"defect": "F on O's site"}, "method": {"name": "r²SCAN supercell at one k-point, searched from several starting structures in PBEsol, corrected for its size, and set against HSE06's band edges", "program": "VASP 6.6.1, with our DFT code for the band edges and the permittivity, and pydefect 0.10.1 for the correction"}, "notes": ["Charges from +1 to −1 were calculated, in a supercell of 54 atoms whose images lie 9.8 Å apart. There, at one mean-value k-point, away from Γ, VASP relaxed twelve defect structures with PBEsol, and then, with r²SCAN, the best at each charge that the defect held. A relaxation stops, often at its first step in the second functional, once it is predicted to gain under 4 meV more in the first or 8 meV in the second, and that gain is counted. One that runs out of steps may have up to 50 meV left. The size correction (after Kumagai and Oba) uses a static permittivity of 7.6 to 10.5 by axis.", "Only the nearest neighbours are listed, so longer bonds may be left out.", "The remaining notes are on the crystal's structure and ground state.", "r²SCAN binds monovalent Cu in oxides too weakly against divalent Cu and the metal, by about 0.1 eV for each Cu atom in our test against measurement. So it makes Cu₂O unstable against CuO and Cu, though the real one is stable.", "r²SCAN puts Cu's and Ag's filled d levels too high, so such a compound's gap is typically 0.8 to 1.5 eV too narrow, and can close."], "caution": "Some of these results are doubtful; see the notes after them.", "structure": {"cell": {"a": 5.671, "c": 9.123}, "sites": [["Ag", "3a", 0, 0, 0], ["Cu", "9e", 0.5, 0, 0], ["O", "6c", 0, 0, 0.2457]], "relaxed_in": "r²SCAN", "starting_structure": "a calculated one from the Open Quantum Materials Database"}, "values": {"host_band_gap_eV": 1.95, "stable_charges": [1, -1], "transition_levels": [{"charges": "+1/-1", "above_valence_band_eV": 1.08, "below_conduction_band_eV": 0.86}], "formation_energy_with_fermi_level_at_valence_band_top_eV": {"+1": 0.73, "0": 2.49, "-1": 2.9}, "formation_energy_with_fermi_level_in_mid_gap_eV": 1.71, "growth_for_these_energies": {"favours_the_defect": "most", "chemical_potentials_from_elements_at_0_K_eV": {"F": -2.77, "O": -1.54}, "in_equilibrium_with": ["the phases into which the crystal would decompose, in its place", "elemental Cu", "solid CuO from the Materials Project", "solid Cu₂OF₂ from our own calculations"]}}, "ground_state": {"method": "r²SCAN", "program": "our DFT code", "energy_above_hull_meV_per_atom": 77, "magnetic_order": "none"}, "notes_on_the_results": {"notes": ["Aligned by the mean electrostatic potential, HSE06's valence-band top lies 0.75 eV below r²SCAN's, and its conduction-band bottom 0.30 eV above r²SCAN's, whose gap is 0.91 eV with the supercell's settings. Unless it is said below, a deep level stays put while those edges move, so its depth changes by that edge's shift.", "The level (+1/−1) takes more than one electron at once (negative U), and there the charge 0 lies 0.67 eV higher.", "At a charge of +1, it has 3 Cu at 1.91 Å, where O had 3 Cu at 1.82 Å and 1 Ag at 2.24 Å (of which 1 Ag is now 2.53 Å away). At a charge of −1, it has 2 Ag at 2.17 to 2.44 Å and 2 Cu at 2.26 to 2.30 Å, where O had 3 Cu at 1.82 Å and 1 Ag at 2.24 Å (of which 1 Cu is now 3.21 Å away), and lies 1.1 Å off the site, and 3 Cu atoms have moved 0.9 Å off their sites.", "These energies put the crystal 77 meV per atom above its competing phases of other formulas, so it is taken as level with them, which narrows the chemical potentials' range or fixes them.", "F₂ and O₂ are taken as no richer than at 1000 K and 1 bar, and all else is at 0 K. No growth is in equilibrium with so unstable a crystal. Its own atoms' chemical potentials are on average 0.08 eV higher than those that are used, and one element's may be many times that, which would shift the formation energies, but not the levels.", "The remaining notes are on the crystal's structure and ground state.", "The crystal's relaxation moved far from the starting structure."], "on_the_method": {"known_error": "Twenty donors' levels were 0.15 eV from measured ones on average, but the seven deeper than 0.1 eV were 0.4 off and the worst 1.4; formation energies were 0.5 eV off for Schottky and Frenkel pairs, nearly all in halides, and a like calculation of neutral oxygen vacancies was 0.8 eV off."}}, "run_times": {"this_property": ["Our DFT code, r²SCAN single point (6 atoms, 5×5×5 k-mesh): 5 s on 4 vCPUs (Intel Xeon).", "Our DFT code, HSE06 single point with band energies (6 atoms, 175 k-points, bands at 4 k-points): 43 s on 16 vCPUs (AMD EPYC).", "Our DFT code, r²SCAN single point with band energies (6 atoms, 200 k-points, bands at 4 k-points): 5 s on 4 vCPUs (Intel Xeon).", "Our DFT code, r²SCAN DFPT Γ-point phonons, permittivity and Born charges with their ground state (6 atoms, 7×7×7 k-mesh, further k-points of its own for the field's response): 22 s on 16 vCPUs (AMD EPYC).", "pydefect, finite-size charge corrections, 11 runs: 2 to 4 s each on 4 vCPUs (AMD EPYC), summing to 24 s.", "Its runs, timed or not, include those on the perfect crystal, and any on an element, but not those behind its hull of competing phases."]}}